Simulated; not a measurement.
{"material": "P-6m2 TaN(10-10) on Fm-3m VN(100)", "family": "joints between two conductors", "design": {"substrate": "VN", "film": "TaN P-6m2", "fit": 1}, "method": "One abrupt interface between two stoichiometric slabs in vacuum, at 0 K, with the film strained to the substrate. Indices are on the axes of each space group's standard setting. Each crystal was relaxed beforehand in r²SCAN+rVV10 in VASP. The learned potential PET-MAD ranked its faces and endings, and with D3 chose the arrangement, and but for magnetic metals and some other magnets set the film's thinning and inner displacements and each slab's far face, which DFT holds as they are. r²SCAN+rVV10 in our DFT code (PAW, 480 eV, dipole correction) relaxed up to 6 Å on each side of the interface, and the same atoms of each slab alone, for up to three pairs of endings. The values are those of the pair with the highest work of separation less the cost of its two cuts, which is the potential's less what the bare slabs gain in DFT.", "check_against_measurements": {"summary": "The works were compared with published values for 30 pairs. The 6 pairs of solid elements, whose values rest on estimated surface energies, were 0.27 J/m² off (root mean square), but the 24 of a metal on a carbide, nitride or boride, mostly measured as liquid drops and then raised by 28% (the median by which the solid metals' calculated surface energies exceed their liquids' measured surface tensions), were 1.3 J/m² too high on average, and their differences hardly beat predicting none (1.15 against 1.26 J/m²). The work functions of 41 faces, nearly all of elements, were 0.31 eV off, and 0.11 eV too low on average. Works between other compounds, and the distance, are unchecked. About a fifth of the library was added after this comparison: most of its magnets, ordered alloys and semimetals, every crystal of over 24 atoms, and those with Pr, Nd or a noble gas.", "properties": {"work of separation": {"bar": "missed, with an error in a change of 1.18 J/m², against a bar of 0.45 and 1.44 for predicting no change", "least_change_taken_as_resolved": "1.45 J/m²"}, "contact potential": {"bar": "missed, with an error in a change of 0.41 eV, against a bar of 0.30 and 0.82 for predicting no change", "least_change_taken_as_resolved": "0.45 eV"}}}, "warnings": ["VN is taken to have no magnetic order, and so has no spin here, whether or not r²SCAN would give it a moment.", "Nothing tests how far the two crystals would react in time, or whether this interface could be grown. Other faces, endings or oxygen contents can give very different values."], "substrate": {"formula": "VN", "space_group": "Fm-3m", "lattice_lengths_A": [4.099, 4.099, 4.099], "face": "(100)", "cells_in_the_ending": 1, "outer_planes_before_relaxing": "VN, VN at 2.0 Å", "on_the_relaxed_bare_face": "each element's outermost atom lies at a depth of 0.0 Å for N and 0.3 Å for V", "bare_work_function_eV": 3.78}, "film": {"formula": "TaN", "space_group": "P-6m2", "lattice_lengths_A": [2.931, 2.931, 2.881], "face": "(10-10)", "cells_in_the_ending": 1, "outer_planes_before_relaxing": "N, Ta at 0.8 Å, N at 2.5 Å", "on_the_relaxed_bare_face": "each element's outermost atom lies at a depth of 0.0 Å for N and 0.6 Å for Ta", "note": "The lattice lengths are the unstrained crystal's, and the bare levels the strained film's.", "bare_work_function_eV": 5.48}, "fit": "1 cell of TaN(10-10) on 1 of VN(100), with [1-210] along [011], in 8.4 Å² and 22 atoms; the film is strained by +0.6% and −1.1% in the plane and +0.3% along its normal", "values": {"work_of_separation_J_per_m2": 3.17, "shortest_distance_across_A": 2.05, "contact_potential_eV": 1.7}, "standard_errors": {}, "definitions": {"work_of_separation_J_per_m2": "The energy to part the interface into two relaxed slabs, with the film still strained.", "shortest_distance_across_A": "The shortest distance between an atom of the substrate and one of the film.", "contact_potential_eV": "The film's work function less the substrate's, on the bare faces that join."}, "search": ["the learned potential PET-MAD, with D3's dispersion, relaxed 32 placings, and has a work of separation of 3.22 J/m² for this one", "VN ends, before relaxing and in one cell of its face, in VN, VN at 2.0 Å", "TaN ends, before relaxing and in one cell of its face, in N, Ta at 0.8 Å, N at 2.5 Å"], "other_endings": [], "bonding": "shortest distance across 2.05 Å (N–V, the film's atom first); contacts within 1.17 times their covalent radii and 0.7 Å of both atoms' shortest: N–V 11.9 per nm² at 2.05 Å, Ta–N 11.9 per nm² at 2.47 Å", "structure": {"cell_A": [[2.899, 0.0, 0.0], [0.0, 2.899, 0.0], [0.0, 0.0, 38.4]], "symbols": "V N V N V N V N V N V N Ta N Ta N Ta N Ta N Ta N", "substrate_atoms": 12, "positions_from_the_learned_potential_A": [[1.45, 1.45, 7.92], [0.0, 0.0, 7.67], [0.0, 2.9, 9.72], [1.45, 1.45, 9.83], [1.45, 1.45, 11.87], [0.0, 0.0, 11.87], [0.3, 2.89, 13.81], [1.69, 1.44, 13.92], [1.6, 1.45, 16.04], [0.19, 2.9, 15.88], [0.47, 2.89, 17.91], [1.88, 1.45, 18.06], [1.85, 1.44, 30.73], [0.4, 2.89, 29.89], [0.4, 1.44, 28.2], [1.85, 2.89, 27.35], [1.85, 1.44, 25.66], [0.41, 2.89, 24.81], [0.4, 1.44, 23.11], [1.86, 2.89, 22.29], [1.85, 1.44, 20.54], [0.4, 2.89, 19.93]], "relaxed_positions_A": [[1.45, 1.45, 7.92], [0.0, 0.0, 7.67], [0.0, 2.9, 9.72], [1.45, 1.45, 9.83], [1.45, 1.45, 11.87], [0.0, 0.0, 11.87], [0.19, 2.88, 13.87], [1.58, 1.43, 13.92], [1.47, 1.45, 16.09], [0.06, 2.9, 15.9], [0.3, 2.88, 17.93], [1.73, 1.43, 18.11], [1.73, 1.44, 30.76], [0.28, 2.88, 29.92], [0.28, 1.43, 28.24], [1.73, 2.88, 27.38], [1.73, 1.44, 25.7], [0.28, 2.88, 24.85], [0.28, 1.44, 23.15], [1.73, 2.88, 22.31], [1.72, 1.44, 20.58], [0.28, 2.88, 19.98]], "largest_force_eV_per_A": 0.07}, "run_times": ["structure search with the learned potential PET-MAD and D3 (22 atoms): 80 s on 16 vCPUs (AMD EPYC).", "r²SCAN+rVV10 relaxation of a slab in our DFT code, 3 runs (10 to 22 atoms): 32 to 58 s each on 16 vCPUs (AMD EPYC, Intel Xeon).", "r²SCAN+rVV10 single point of a slab in our DFT code, 3 runs (10 to 22 atoms): 7 to 23 s each on 16 vCPUs (AMD EPYC)."]}